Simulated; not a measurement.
{"formula": "YZrS", "space_group": "P4/nmm", "property": "magnetic moments under pressure", "method": {"name": "r²SCAN, from cells of slightly less and more volume with the shape and atoms relaxed, at 0 K", "program": "dft", "known_error": "In our tests of r²SCAN on three strongly magnetic metals, the net moment's fall with pressure was within 12% of the measured one in two of them, but three times too small in YFe₂, and in 29 crystals whose d ln m/d ln V was 1 or more, another meta-GGA found no magnetic order in half, and typically differed by a factor of two in the rest."}, "caution": "The crystal's structure or ground state is in some doubt; see the notes after the results.", "structure": {"origin_choice": 2, "cell": {"a": 3.896, "c": 8.971}, "sites": [["Y", "2c", 0.25, 0.25, 0.1794], ["Zr", "2c", 0.25, 0.25, 0.566], ["S", "2c", 0.25, 0.25, 0.8644]], "relaxed_in": "r²SCAN", "starting_structure": "a calculated one from the Alexandria database"}, "values": {"log_moment_slope_with_log_volume": 3.09, "hydrostatic_bulk_modulus_GPa": 87.4}, "ground_state": {"method": "r²SCAN", "program": "dft", "energy_above_hull_meV_per_atom": 48, "magnetic_order": "antiferromagnetic"}, "notes_on_the_results": {"notes": ["With 2% less and more volume (steps of 0.02 in ln V), and the shape and atoms relaxed, in the same magnetic order, the pressure changes by +1.83 and −1.67 GPa, which is a bulk modulus of 87.4 GPa. Each 1% of volume changes a by 0.33% and c by 0.33%.", "The integral of the spin density's size, which is 0.25 μB per atom, changes by −5.89% when squeezed and by +6.47% when stretched, so d ln m/d ln V is 3.09.", "The remaining notes are on the crystal's structure and ground state.", "DFT often gives a metal weak moments that the real one lacks, so this one's may not be real.", "In its magnetic order, a distortion strains the crystal by up to 0.3%, which is averaged out in the structure that is given."]}, "run_times": {"this_property": ["r²SCAN relaxation in a fixed cell, 6 runs (12 atoms, 336 k-points, spin-polarised): from 15 s to 41 s (both of those: 3 steps) on 16 vCPUs, summing to 3.2 min."]}}